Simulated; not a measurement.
{"material": "amorphous SiO₂/largely crystalline HfO₂ with an oxide layer of 75% Ca and 25% Ra", "family": "dipole layers between amorphous silica and largely crystalline hafnia", "design": {"dopant": "Ca", "codopant": "Ra", "share": 25}, "added_cations_1e14_per_cm2": {"Ca": 5.44, "Ra": 1.81}, "method": "Learned potentials made this structure. NEP89 quenched the two films, and PET-MAD relaxed them, and then, with every mass set to 25 u, melted the middle of the stack at 5000 K, held it at 3200 K for 4.5 ps, cooled it to 1400 K in 9 ps and then to 100 K, and relaxed it. r²SCAN at 500 eV (PAW, Γ point, dipole correction) then relaxed it for up to 12 steps, towards 0.12 eV/Å. Atoms tagged 0 stayed where the potentials put them, and those tagged 2 moved as one body. The undoped stacks' and crystalline oxides' values were calculated beforehand in the DFT code, with the same PAW files. A threshold shift is the vacuum step of a blank, which is the same stack with a layer of HfO₂, less this stack's.", "check_against_measurements": "This method missed its check: for six elements, differences between mean shifts were 0.32 V off, where 0.25 was allowed and predicting no change gives 0.44. That supports a large change's direction, and not its size. The other quantities are unchecked. No measured shift was compared for Ca. No measured shift was compared for Ra.", "limits": "There is no silicon channel, gate metal or fixed charge, and the layer was put at the interface by hand. The potentials have no explicit long-range electrostatics. PET-MAD's energies favour large dipoles more than r²SCAN's do, so it probably exaggerates differences between layers. The slab's free faces can set its gap. The melt's height is fixed by an assumed volume for each oxide, which the added thickness mostly repeats.", "note": "This is one small glass. Its step scatters from glass to glass by 0.6 to 1.2 V, depending on the layer, so only the mean of many is a prediction. A state's shares are as the DFT code divides it among the atoms, and another division would give other shares.", "zero_of_the_shifts": "The blank only adds HfO₂ to HfO₂, which should shift nothing, yet its vacuum step lies 0.26 ± 0.05 V from that of the stack with no layer, for an unknown cause. So the zero of these shifts is unsure by about that much, and those from the blank were mostly more negative than the measured ones.", "threshold_shift_of_all_cells_V": {"mean": -1.107, "standard_error": 0.083, "cells": 127, "mean_from_the_stack_with_no_layer": -0.846}, "r2SCAN": {"vacuum_step_hafnia_less_silica_eV": -1.671, "slab_gap_eV": 3.567, "highest_filled_state_shares": {"Si": 0.0, "O": 0.91, "Hf": 0.01, "Ca": 0.08, "Ra": 0.0}, "lowest_empty_state_shares": {"Si": 0.0, "O": 0.4, "Hf": 0.59, "Ca": 0.0, "Ra": 0.0}, "threshold_shift_V": 0.275, "largest_force_left_eV_per_angstrom": 0.07, "dopants": {"Ca": {"effective_coordination_number": 4.87, "oxygen_bond_angstrom": 2.357, "share_of_its_oxygens_on_Si": 0.5, "share_of_its_oxygens_on_Hf": 0.45}, "Ra": {"effective_coordination_number": 6.3, "oxygen_bond_angstrom": 2.81, "share_of_its_oxygens_on_Si": 0.42, "share_of_its_oxygens_on_Hf": 0.67}}, "Si_O_Si_bridges": 44, "oxygens_on_one_Si": 8, "O_O_bonds": 0}, "structure_from_the_learned_potentials": {"cell_angstrom": [10.5, 10.5, 29.0], "elements": "Si O O Si O O O O O O O O O O Si O O O O Si O Si O Si O O O Si O O Si O Si Si O O O O O Si O O Si Si Si Si Si O O O O O O Si Si O O O Si Si Si Si O O O O O O Si Si O O O O Hf O O Hf Hf O O Hf O O O O O Hf Hf O O Hf Hf O O Hf O O O O O Hf O O O Hf Hf Hf O O Hf O O O Hf O O O O O O O O Hf O Hf Hf Hf Hf O O O O O O O O Hf Hf Hf Hf O O O O O Ca Ca Ra Ra Ca O Ca O Ca O O O Ca O", "tags": "1001111100110100100000001010110110011001000101000001100100111100111110012212212222211111122211212111212122211212122211221122112121112212122211111111111111111111", "positions_angstrom": [[5.042, 5.007, 9.86], [6.033, 1.217, 6.363], [3.886, 8.082, 8.679], [2.939, 3.187, 10.953], [3.48, 1.461, 14.485], [0.419, 8.384, 12.293], [10.378, 1.073, 9.295], [4.796, 6.281, 10.858], [4.447, 2.524, 8.089], [1.002, 2.716, 5.326], [3.707, 3.051, 12.37], [6.15, 3.921, 10.328], [8.086, 0.843, 8.049], [1.372, 7.911, 9.777], [3.244, 1.565, 8.619], [6.092, 9.52, 7.895], [1.386, 3.534, 11.272], [9.304, 9.105, 8.097], [6.905, 5.936, 6.091], [1.547, 9.244, 5.93], [5.449, 5.414, 8.342], [9.769, 4.477, 8.558], [0.288, 3.91, 7.458], [2.596, 6.413, 6.053], [7.0, 0.71, 11.848], [10.462, 9.365, 5.65], [9.246, 9.888, 10.477], [6.982, 0.121, 7.065], [3.126, 8.308, 11.698], [3.607, 4.243, 9.944], [2.14, 1.703, 5.941], [10.345, 5.316, 12.36], [3.578, 6.704, 11.87], [4.805, 9.402, 8.866], [7.857, 9.764, 5.997], [8.772, 3.567, 9.492], [2.21, 5.959, 11.373], [8.753, 5.523, 7.868], [1.642, 5.239, 5.455], [4.378, 1.834, 13.223], [5.622, 3.816, 6.19], [9.032, 7.354, 6.034], [8.516, 5.862, 6.304], [7.331, 1.968, 12.84], [4.952, 2.414, 6.539], [0.071, 0.467, 10.828], [9.152, 8.893, 6.462], [4.192, 6.049, 6.033], [2.104, 0.169, 5.389], [2.278, 7.878, 5.348], [9.487, 4.816, 5.443], [2.904, 1.805, 10.15], [1.521, 10.236, 10.874], [5.515, 5.344, 6.706], [2.284, 7.912, 8.43], [5.459, 9.53, 10.377], [2.138, 6.531, 7.608], [2.01, 1.713, 7.577], [9.182, 0.014, 8.925], [1.595, 8.666, 11.243], [0.864, 5.09, 11.175], [7.733, 4.189, 10.654], [3.814, 0.082, 8.457], [1.738, 9.137, 7.533], [0.182, 5.32, 9.686], [8.369, 1.706, 14.045], [3.808, 6.511, 13.416], [4.459, 0.47, 12.338], [5.79, 10.069, 11.9], [0.465, 4.179, 5.868], [3.65, 2.209, 5.591], [6.061, 9.04, 13.093], [7.325, 10.106, 23.608], [2.077, 3.095, 23.625], [7.542, 8.198, 19.546], [2.078, 10.1, 23.613], [4.521, 6.592, 23.674], [2.198, 8.52, 19.483], [5.95, 3.095, 22.134], [9.765, 3.099, 23.671], [7.325, 3.102, 23.601], [0.705, 10.1, 22.141], [9.766, 6.602, 23.665], [10.325, 1.219, 12.18], [6.382, 8.299, 17.917], [9.066, 8.329, 18.312], [3.539, 10.157, 19.843], [4.788, 3.346, 18.159], [7.544, 4.884, 19.521], [2.077, 6.602, 23.624], [4.521, 3.09, 23.669], [0.707, 3.101, 22.15], [2.18, 4.655, 19.586], [8.673, 3.156, 19.859], [10.09, 4.85, 21.856], [4.9, 10.04, 18.1], [2.114, 8.348, 21.662], [0.927, 10.099, 19.882], [6.577, 10.123, 19.806], [3.2, 0.636, 17.604], [7.362, 8.349, 21.656], [10.201, 6.613, 18.509], [10.088, 8.351, 21.85], [1.181, 6.59, 20.012], [2.116, 4.852, 21.668], [8.62, 8.35, 23.238], [3.369, 1.342, 23.247], [7.341, 1.571, 19.479], [3.72, 5.32, 18.548], [7.363, 4.858, 21.652], [2.237, 1.185, 19.404], [4.52, 10.092, 23.672], [6.21, 4.805, 17.907], [9.766, 10.1, 23.664], [8.616, 1.35, 23.235], [7.36, 1.351, 21.65], [1.015, 3.111, 15.124], [8.967, 4.926, 17.969], [10.089, 1.353, 21.851], [4.834, 1.343, 21.85], [0.919, 1.722, 17.794], [6.215, 6.592, 19.931], [4.839, 4.846, 21.859], [3.369, 8.342, 23.247], [6.148, 3.188, 19.99], [5.127, 6.67, 17.869], [8.617, 4.85, 23.239], [2.082, 1.705, 15.982], [5.951, 10.096, 22.139], [0.846, 3.05, 20.006], [0.921, 4.818, 18.049], [1.083, 8.009, 17.863], [2.113, 1.355, 21.662], [4.837, 8.344, 21.856], [3.63, 3.202, 16.609], [7.327, 6.601, 23.618], [8.793, 6.501, 19.983], [0.708, 6.601, 22.147], [5.956, 6.596, 22.144], [3.372, 4.843, 23.252], [10.033, 3.14, 18.372], [5.868, 1.539, 18.03], [8.669, 1.514, 17.919], [3.368, 2.928, 19.538], [7.926, 5.736, 10.849], [5.897, 2.301, 13.626], [10.155, 3.181, 13.247], [7.231, 1.017, 15.944], [3.453, 9.151, 14.495], [2.646, 5.218, 15.289], [10.18, 9.997, 17.215], [4.955, 6.837, 15.987], [9.878, 10.232, 13.891], [7.966, 3.225, 12.0], [6.722, 8.393, 15.323], [5.389, 10.017, 16.167], [3.808, 8.194, 18.293], [1.118, 0.038, 15.403], [9.319, 7.314, 10.938], [8.527, 9.719, 15.603]]}, "structure_after_r2SCAN": {"cell_angstrom": [10.5, 10.5, 29.0], "elements": "Si O O Si O O O O O O O O O O Si O O O O Si O Si O Si O O O Si O O Si O Si Si O O O O O Si O O Si Si Si Si Si O O O O O O Si Si O O O Si Si Si Si O O O O O O Si Si O O O O Hf O O Hf Hf O O Hf O O O O O Hf Hf O O Hf Hf O O Hf O O O O O Hf O O O Hf Hf Hf O O Hf O O O Hf O O O O O O O O Hf O Hf Hf Hf Hf O O O O O O O O Hf Hf Hf Hf O O O O O Ca Ca Ra Ra Ca O Ca O Ca O O O Ca O", "tags": "1001111100110100100000001010110110011001000101000001100100111100111110012212212222211111122211212111212122211212122211221122112121112212122211111111111111111111", "positions_angstrom": [[5.049, 4.994, 9.847], [6.033, 1.217, 6.363], [3.886, 8.082, 8.679], [2.949, 3.192, 10.94], [3.474, 1.386, 14.353], [0.457, 8.398, 12.272], [10.406, 1.074, 9.221], [4.818, 6.273, 10.831], [4.447, 2.524, 8.089], [1.002, 2.716, 5.326], [3.766, 3.043, 12.319], [6.159, 3.905, 10.3], [8.086, 0.843, 8.049], [1.34, 7.915, 9.752], [3.244, 1.565, 8.619], [6.092, 9.52, 7.895], [1.409, 3.563, 11.291], [9.304, 9.105, 8.097], [6.905, 5.936, 6.091], [1.547, 9.244, 5.93], [5.449, 5.414, 8.342], [9.769, 4.477, 8.558], [0.288, 3.91, 7.458], [2.596, 6.413, 6.053], [7.036, 0.721, 11.742], [10.462, 9.365, 5.65], [9.282, 9.919, 10.462], [6.982, 0.121, 7.065], [3.149, 8.306, 11.621], [3.615, 4.232, 9.918], [2.14, 1.703, 5.941], [10.356, 5.371, 12.309], [3.573, 6.697, 11.802], [4.805, 9.402, 8.866], [7.857, 9.764, 5.997], [8.78, 3.555, 9.479], [2.22, 5.988, 11.232], [8.753, 5.523, 7.868], [1.642, 5.239, 5.455], [4.407, 1.796, 13.143], [5.622, 3.816, 6.19], [9.032, 7.354, 6.034], [8.516, 5.862, 6.304], [7.356, 1.956, 12.759], [4.952, 2.414, 6.539], [0.121, 0.493, 10.755], [9.152, 8.893, 6.462], [4.192, 6.049, 6.033], [2.104, 0.169, 5.389], [2.278, 7.878, 5.348], [9.487, 4.816, 5.443], [2.865, 1.813, 10.137], [1.55, 10.233, 10.808], [5.515, 5.344, 6.706], [2.284, 7.912, 8.43], [5.493, 9.496, 10.34], [2.138, 6.531, 7.608], [2.01, 1.713, 7.577], [9.193, 0.02, 8.907], [1.615, 8.671, 11.2], [0.884, 5.108, 11.14], [7.737, 4.195, 10.621], [3.814, 0.082, 8.457], [1.738, 9.137, 7.533], [0.183, 5.319, 9.663], [8.416, 1.687, 13.935], [3.737, 6.46, 13.34], [4.502, 0.465, 12.223], [5.832, 10.072, 11.829], [0.465, 4.179, 5.868], [3.65, 2.209, 5.591], [6.127, 9.028, 12.992], [7.341, 10.106, 23.351], [2.093, 3.095, 23.368], [7.56, 8.194, 19.302], [2.093, 10.099, 23.356], [4.536, 6.592, 23.417], [2.204, 8.525, 19.232], [5.965, 3.095, 21.877], [9.78, 3.099, 23.414], [7.34, 3.102, 23.344], [0.72, 10.1, 21.884], [9.782, 6.602, 23.408], [10.386, 1.278, 12.086], [6.436, 8.263, 17.675], [9.116, 8.354, 18.129], [3.54, 10.165, 19.635], [4.785, 3.345, 17.9], [7.556, 4.878, 19.254], [2.093, 6.602, 23.367], [4.536, 3.09, 23.412], [0.722, 3.101, 21.893], [2.19, 4.656, 19.328], [8.688, 3.161, 19.585], [10.106, 4.85, 21.599], [4.916, 10.033, 17.88], [2.129, 8.347, 21.405], [0.926, 10.097, 19.654], [6.576, 10.118, 19.566], [3.192, 0.596, 17.387], [7.377, 8.349, 21.4], [10.209, 6.617, 18.268], [10.104, 8.351, 21.593], [1.187, 6.594, 19.763], [2.132, 4.852, 21.412], [8.635, 8.35, 22.982], [3.385, 1.342, 22.99], [7.351, 1.574, 19.222], [3.723, 5.305, 18.284], [7.379, 4.857, 21.396], [2.248, 1.183, 19.176], [4.536, 10.092, 23.415], [6.224, 4.799, 17.655], [9.782, 10.1, 23.408], [8.632, 1.35, 22.979], [7.376, 1.35, 21.393], [0.93, 3.115, 15.063], [8.974, 4.941, 17.702], [10.104, 1.353, 21.595], [4.849, 1.343, 21.593], [0.918, 1.689, 17.602], [6.23, 6.581, 19.699], [4.854, 4.846, 21.602], [3.385, 8.342, 22.99], [6.165, 3.194, 19.744], [5.149, 6.662, 17.642], [8.632, 4.85, 22.982], [2.067, 1.688, 15.786], [5.967, 10.096, 21.882], [0.846, 3.07, 19.753], [0.935, 4.82, 17.797], [1.116, 7.992, 17.605], [2.129, 1.354, 21.405], [4.853, 8.344, 21.599], [3.614, 3.19, 16.389], [7.342, 6.601, 23.361], [8.805, 6.486, 19.733], [0.723, 6.6, 21.89], [5.971, 6.596, 21.887], [3.388, 4.843, 22.995], [10.051, 3.137, 18.097], [5.88, 1.54, 17.795], [8.68, 1.497, 17.681], [3.371, 2.928, 19.289], [7.93, 5.741, 10.811], [5.932, 2.233, 13.575], [10.151, 3.206, 13.187], [7.239, 0.964, 15.753], [3.428, 9.056, 14.386], [2.503, 5.315, 15.281], [10.186, 10.006, 17.005], [4.959, 6.867, 15.787], [9.888, 10.206, 13.726], [7.972, 3.248, 11.968], [6.744, 8.344, 15.13], [5.421, 10.006, 15.987], [3.854, 8.185, 18.127], [1.085, 0.039, 15.22], [9.372, 7.285, 10.885], [8.54, 9.672, 15.419]]}, "run_times": ["melt and quench of 2 cells with the learned potential PET-MAD, 64 runs (160 atoms): 3,443 to 6,582 s each on 4 vCPUs (AMD EPYC, Intel Xeon).", "r²SCAN relaxation, 127 runs (160 atoms): 231 to 2,718 s each on 16 vCPUs (AMD EPYC, Intel Xeon).", "HSE06 single point, 4 runs (160 atoms): 812 to 946 s each on 16 vCPUs (Intel Xeon)."]}